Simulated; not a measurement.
{"formula": "Be5Te3Se2", "space_group": "I-4m2", "property": "Seebeck coefficient against doping and temperature", "of": {"carriers": "holes"}, "method": {"name": "Boltzmann equation at a constant relaxation time, on HSE06's bands with spin–orbit coupling, as our own script fitted them to its levels and r²SCAN's", "program": "The DFT code and BoltzTraP2 26.3.1", "known_error": "In our only tests with gaps over 1 eV in r²SCAN, on three oxides and TiCoSb, whose gaps reach 2.2 eV, it fell short of all 14 measured coefficients, typically by a third. Our checks add no k-points between the lines that a note describes, so a value can occasionally be off by several times what they show, above all where many bands cross near an edge, as in a supercell."}, "notes": ["Each mass is that of one parabolic band with as many holes and the same conductivity or Seebeck coefficient.", "The values without an axis are for grains of all orientations side by side.", "While one sign of carrier conducts, the coefficient depends on how the relaxation time changes with energy, and not on its length. The second set of values has scattering in proportion to the density of states, which in doped crystals missed measurements by more, nearly always falling short, and sometimes had the wrong sign.", "Doping only moves the Fermi level in the static crystal's bands, which is crude at 10²¹ per cm³. Phonon drag and polarons are left out, and whether the crystal can be so doped or so heated isn't calculated.", "The remaining notes are on the crystal's structure and ground state.", "The gap in r²SCAN is typically 20 to 30% too narrow, by our tests.", "With spin–orbit coupling a gap in r²SCAN is usually too narrow, so it needn't be nearer the real one than the gap without."], "structure": {"cell": {"a": 3.871, "c": 27.197}, "sites": [["Be", "2a", 0, 0, 0], ["Be", "4e", 0, 0, 0.1968], ["Be", "4e", 0, 0, 0.4098], ["Te", "2c", 0, 0.5, 0.25], ["Te", "4f", 0, 0.5, 0.6437], ["Se", "4f", 0, 0.5, 0.0451]], "relaxed_in": "r²SCAN", "starting_structure": "a calculated one, made by putting other elements into a structure from the Materials Project or the Crystallography Open Database and relaxing it with the learned potential PET-OMat"}, "values": {"net_doping_per_cm3": [1e+18, 1e+19, 1e+20, 1e+21], "seebeck_coefficient_microvolt_per_K": {"300 K": [373, 192, 84, 34], "600 K": [507, 316, 163, 64], "900 K": [594, 399, 223, 90]}, "seebeck_coefficient_with_scattering_by_density_of_states_microvolt_per_K": {"300 K": [301, 120, 15, 23], "600 K": [406, 214, 66, 40], "900 K": [482, 287, 121, 56]}, "seebeck_coefficient_by_axis_microvolt_per_K": {"a": {"300 K": [374, 193, 90, 35], "600 K": [514, 323, 172, 66], "900 K": [604, 408, 232, 93]}, "c": {"300 K": [372, 189, 59, 24], "600 K": [477, 283, 114, 36], "900 K": [540, 344, 163, 54]}}, "conductivity_over_relaxation_time_1e18_per_ohm_m_s": {"300 K": [0.066, 0.61, 4.4, 33], "600 K": [0.05, 0.48, 4.1, 33], "900 K": [0.042, 0.41, 3.8, 32]}, "conductivity_over_relaxation_time_by_axis_1e18_per_ohm_m_s": {"a": {"300 K": [0.078, 0.73, 5.4, 46], "600 K": [0.061, 0.59, 5.2, 46], "900 K": [0.053, 0.53, 4.9, 45]}, "c": {"300 K": [0.04, 0.38, 2.5, 6.8], "600 K": [0.027, 0.26, 1.9, 6.5], "900 K": [0.019, 0.18, 1.5, 6.2]}}, "fermi_level_below_the_valence_band_top_eV": {"300 K": [-0.05, 0.02, 0.14, 0.41], "600 K": [-0.16, -0.04, 0.11, 0.4], "900 K": [-0.32, -0.13, 0.07, 0.39]}, "conductivity_mass_in_electron_masses": {"300 K": [0.43, 0.46, 0.64, 0.86], "600 K": [0.57, 0.58, 0.69, 0.87], "900 K": [0.68, 0.68, 0.74, 0.88]}, "seebeck_mass_in_electron_masses": {"300 K": [0.39, 0.42, 0.63, 1.1], "600 K": [0.56, 0.58, 0.74, 1.1], "900 K": [0.73, 0.74, 0.84, 1.1]}, "highest_power_factor_over_relaxation_time_1e10_W_per_m_K2_s": {"300 K": 4.4, "600 K": 15, "900 K": 28}, "doping_at_that_power_factor_per_cm3": {"300 K": 6e+20, "600 K": 6e+20, "900 K": 6e+20}, "seebeck_coefficient_at_that_power_factor_microvolt_per_K": {"300 K": 47, "600 K": 89, "900 K": 118}, "with_a_coefficient_of_at_least_100_microvolt_per_K": {"highest_power_factor_over_relaxation_time_1e10_W_per_m_K2_s": {"300 K": 2.9, "600 K": 15}, "doping_at_that_power_factor_per_cm3": {"300 K": 6e+19, "600 K": 4e+20}, "seebeck_coefficient_at_that_power_factor_microvolt_per_K": {"300 K": 100, "600 K": 100}}, "gap_of_these_bands_eV": 2.37}, "ground_state": {"method": "r²SCAN", "program": "dft", "energy_above_hull_meV_per_atom": 34, "magnetic_order": "none"}, "notes_on_the_results": {"notes": ["The bands are r²SCAN's, corrected by a fit to HSE06's own levels at 40 k-points. Near the edges the fit misses a point that is left out of it by about 1 meV, on average.", "The bands have a gap of 2.37 eV, against a gap of 2.06 eV in r²SCAN with spin–orbit coupling.", "The sums count the calculated bands' states within 1.2 eV of the band edges, with BoltzTraP2's limit on the Fermi function's argument (fd._FD_XMAX) set to 60. For the second set, our script finds the mean squared velocity at each energy in bins of 0.005 meV, on up to eight randomly shifted k-meshes.", "BoltzTraP2 interpolated the bands from 504 k-points that symmetry leaves distinct, and misses further points near the edges by about 1 meV. The crystal's lattice planes lie up to 13.6 Å apart, so each k-point near a band edge was put on a line of 16 across the zone, at right angles to those planes. As a check, the sums were repeated with lines of half as many, and with a Fourier series that is smoother from one line to the next, each time with other random shifts. That changes the given tables of Seebeck coefficients and conductivities by 1% or less, with a coefficient's size taken as at least 86 μV/K and at most 500.", "The highest power factor is sought among the dopings of 10¹⁷ to 10²¹ per cm³ that give the coefficient the carriers' own sign, and leave the Fermi level within 0.5 eV of the gap. At 300 and 600 K its coefficient is under 100 μV/K in size, so the carriers' own conduction of heat would leave a poor thermoelectric."]}, "run_times": {"this_property": ["r²SCAN+SOC single point with band energies, 6 runs (10 atoms, 49 k-points): from 16 s (bands at 30 k-points) to 33 s (bands at 116 k-points) on 16 vCPUs, summing to 2.7 min.", "r²SCAN+SOC single point with band energies (10 atoms, 49 k-points, bands at 6 k-points): 22 s on 4 vCPUs (AMD EPYC).", "Gaussian-process model of a hybrid's correction to the bands, 3 runs: 1 to 2 s each on 4 vCPUs (AMD EPYC), summing to 4 s.", "HSE06+SOC single point with band energies, 2 runs (10 atoms, 25 k-points, light settings): 3.1 min (bands at 15 k-points) and 3.8 min (bands at 19 k-points) on 16 vCPUs (AMD EPYC).", "BoltzTraP2, band interpolation and Boltzmann transport, 3 runs (10 atoms, 16 bands): from 9 s (274 irreducible k-points) to 17 s (504 irreducible k-points) on 4 vCPUs (AMD EPYC), summing to 42 s.", "Together these used 2.6 vCPU-hours."]}}